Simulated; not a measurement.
{"formula": "Mn2Fe(CN)6", "space_group": "P-31m", "property": "band gap", "method": {"name": "HSE06, without phonons or spin–orbit coupling", "program": "dft", "known_error": "In our tests on 44 magnetic insulators of 3d metals, HSE06 missed the measured gap, mostly an edge of absorption, by 0.7 eV on average, and was usually too wide."}, "notes": ["Whether the gap is direct is judged in the zone of the magnetic cell, which is twice as large as the crystal's primitive cell and folds its bands.", "If this gap lies between the filled and the empty d levels of Fe, HSE06 may overstate it, since in pyrite it sets such levels over 1 eV farther apart than GW does (Zhang and Jiang, 2021, Front. Chem. 9, 747972).", "Excitations within a partly filled d shell can absorb light far below this gap.", "The remaining notes are on the crystal's structure and ground state.", "r²SCAN can choose the wrong magnetic order, or give one to a crystal that really has none."], "structure": {"cell": {"a": 5.982, "c": 6.433}, "sites": [["Mn", "2c", "1/3", "2/3", 0], ["Fe", "1b", 0, 0, 0.5], ["C", "6k", 0.2445, 0, 0.3215], ["N", "6k", 0.3826, 0, 0.1916]], "relaxed_in": "r²SCAN", "starting_structure": "a calculated one from the Open Quantum Materials Database"}, "values": {"band_gap_eV": 4.89, "gap_type": "indirect", "least_direct_gap_eV": 4.93}, "ground_state": {"method": "r²SCAN", "program": "dft", "energy_above_hull_meV_per_atom": 191, "band_gap_eV": 3.24, "magnetic_order": "antiferromagnetic"}, "run_times": {"this_property": ["HSE06 single point with band energies (30 atoms, 32 k-points, bands at 1 k-point, spin-polarised): 77 s on 16 vCPUs (AMD EPYC)."]}}